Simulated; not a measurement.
{"formula": "Mg2Pt2Ga", "space_group": "C2/c", "property": "orbital make-up of the electronic states", "method": {"name": "r²SCAN, with Löwdin's projections of the states", "program": "our DFT code", "known_error": "In our tests on 61 crystals, our DFT code and VASP agreed within 0.05 eV on a centre and 1 point on a share nine times in ten, but another choice of orbitals often changes a share by 10 to 60% of itself, and typically moves a centre by 0.1 eV, or by 0.3 for an early metal's d and 0.7 for a metal's p."}, "notes": ["Our DFT code projects the states on free atoms' orbitals, made orthogonal by Löwdin's method, and our own script averages over energy, so counts and shares are approximate.", "A shell's centre is the mean energy of the middle 80% of its filled states, over all its element's atoms, and its marks are the means around their 10% and 90% points. Its count includes its share of the bonds, so a formally empty shell has one too.", "Energies are from the Fermi level, and states are counted down to −12 eV, or −17 for Ga 4s and Ga 4p. A shell may have gaps between its marks, so its centre is a mean and needn't be a level. Weight in a distant band can pull a mark far out, and the centre too.", "Densities of states are of both spins, and are converged to about 5%, except beside narrow peaks and in dips. Those at the Fermi level are averaged over about 0.1 eV, so beside a steep edge they take in its tail.", "The rest of the states lies in shells that aren't named, such as most elements' outer s, or in no orbital, as between the atoms. Most metals' empty p shells aren't projected on, so their neighbours' counts and shares take in part of that weight.", "These states are calculated without spin–orbit coupling, which would split Pt 5d."], "caution": "The crystal's structure or ground state is in some doubt; see the notes after the results.", "structure": {"cell": {"a": 9.65, "b": 5.107, "c": 7.358, "beta": 105}, "sites": [["Mg", "8f", 0.1559, 0.1434, 0.1547], ["Pt", "8f", 0.129, 0.3587, 0.5043], ["Ga", "4e", 0, 0.6652, 0.25]], "relaxed_in": "r²SCAN", "starting_structure": "a guess, made by putting other elements into another crystal's structure, and relaxing or resizing it with learned potentials"}, "values": {"filled_shells": {"Pt 5d": {"electrons_per_atom": 9.2, "centre_eV": -3.58, "lower_mark_eV": -5.3, "upper_mark_eV": -1.9}, "Ga 4s": {"electrons_per_atom": 1.4, "centre_eV": -6.79, "lower_mark_eV": -9.2, "upper_mark_eV": -1.4}, "Ga 4p": {"electrons_per_atom": 2.7, "centre_eV": -3.68, "lower_mark_eV": -6.4, "upper_mark_eV": -0.5}}, "states_at_the_fermi_level_per_eV_per_atom": 0.23, "mean_states_per_eV_per_atom_in_ranges_from_the_fermi_level": {"−1.5 to 0 eV": 0.32, "−0.3 to 0 eV": 0.28, "0 to 0.3 eV": 0.22, "0 to 1.5 eV": 0.28}, "shares_at_the_fermi_level_percent": {"Ga 4p": 41, "Pt 5d": 26, "Ga 4s": 5, "the rest": 28}, "states_at_the_fermi_level_per_eV_per_atom_of_its_element": {"Pt 5d": 0.15, "Ga 4s": 0.059, "Ga 4p": 0.47}}, "ground_state": {"method": "r²SCAN", "program": "our DFT code", "energy_above_hull_meV_per_atom": 30, "magnetic_order": "none"}, "notes_on_the_results": {"notes": ["Within 1.5 eV of the Fermi level the density of states, per eV and atom and averaged over about 0.1 eV, is highest (0.52) at the lower end of that range. Within 1.5 eV of the Fermi level it is lowest (0.21) at +0.05 eV.", "The remaining notes are on the crystal's structure and ground state.", "The crystal lies 30 meV per atom above another structure of this formula, one from Alexandria in space group Immm."]}, "run_times": {"this_property": ["Our DFT code, r²SCAN single point with density of states (10 atoms, 320 k-points, 2,250-point k-mesh for the density of states): 57 s on 16 vCPUs (Intel Xeon)."]}}